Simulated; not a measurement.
{"formula": "Sc3Co7Ni2", "space_group": "R-3m", "property": "relaxed structure and formation energy", "method": {"name": "r²SCAN", "program": "dft", "known_error": "On magnetic metals in our tests, it missed measured formation enthalpies by 0.08 eV per atom and volumes by 2% on average. Its competing phases and elements may have used any of our builds. Put on one zero, their energies agreed within 0.13 meV per atom in nine of ten, but about one magnetic run in fifty ended in another state."}, "notes": ["A learned potential took the relaxation's first steps, and DFT finished it. No distortion of lower symmetry was looked for, except any that an order of spins or orbitals brings, so the crystal may be unstable against one.", "The hull is built from a list of measured and predicted phases of these elements, in the same method. Most of those were relaxed by a learned potential and then loosely by DFT, which in a few left the potential's cell as it was.", "In our tests the cohesive energies of 22 transition metals missed by 0.4 eV per atom on average, and a compound carries its elements' errors in proportion.", "The states at the Fermi level are averaged over about 0.1 eV.", "A label such as Sc1 counts that element's sites, in the structure's order.", "The formation energy is relative to hcp Sc (ferromagnetic in r²SCAN, unlike the real metal; the moments lower that metal by about 40 meV per Sc atom), ferromagnetic fcc Co (lower in r²SCAN than its usual form) and ferromagnetic fcc Ni.", "Our list of phases has no other structure of this formula, so none was compared.", "r²SCAN puts the magnetic metals Cr, Fe and Co too low in energy beside many of their compounds, so one that has been made can seem unstable, most of all where that element is among its competing phases. In our tests, the formation energies of CoSb, Co₂P, Zr₂Co, HfCo₂, FeGe, FeSi and Cr₃Si lay about 0.1 to 0.2 eV per atom above measured ones, but those of Pt's alloys with Cr or Fe (CrPt₃, FePt, FePt₃ and Fe₃Pt) lay about as far below.", "r²SCAN can give a metal moments that are too large, or that the real one lacks, and can choose the wrong order."], "structure": {"cell": {"a": 4.773, "c": 24.009}, "sites": [["Sc", "3a", 0, 0, 0], ["Sc", "6c", 0, 0, 0.1404], ["Co", "3b", 0, 0, 0.5], ["Co", "18h", 0.1664, 0.8336, 0.2503], ["Ni", "6c", 0, 0, 0.3332]], "relaxed_in": "r²SCAN", "before_relaxation": {"source": "a calculated one from the Alexandria database", "space_group": "R-3m", "cell": {"a": 4.798, "c": 24.009}, "sites": [["Sc", "3a", 0, 0, 0], ["Sc", "6c", 0, 0, 0.1399], ["Co", "3b", 0, 0, 0.5], ["Co", "18h", 0.1649, 0.8351, 0.2499], ["Ni", "6c", 0, 0, 0.3342]]}}, "values": {"formation_energy_eV_per_atom": -0.23, "energy_above_hull_meV_per_atom": 38, "cohesive_energy_eV_per_atom": 4.77, "band_gap_eV": 0.0, "states_at_fermi_level_per_eV_per_atom": 0.91, "unenhanced_sommerfeld_coefficient_mJ_per_K2_per_mol_of_atoms": 2.14, "density_g_per_cm3": 6.99, "volume_Å3_per_atom": 13.16, "magnetic_order": "ferromagnetic", "kind_of_order_is_decided_in_this_method": true, "net_moment_μB_per_formula_unit": 9.83, "dimensions_of_bonding": 3, "is_polar": false, "nearest_neighbours_Å": {"Co–Co": 2.38, "Co–Ni": 2.42, "Sc–Co": 2.76, "Sc–Ni": 2.76}, "neighbours": {"Sc1": "6 Ni at 2.76 Å, 12 Co at 3.11 Å and 2 Sc at 3.37 Å", "Sc2": "12 Co (6 at 2.76, 3 at 2.83 and 3 at 2.98 Å) and 4 Sc (3 at 3.03 and 1 at 3.37 Å)", "Co1": "6 Co at 2.44 Å and 6 Sc at 2.83 Å [icosahedron]", "Co2": "5 Co (2 at 2.38, 2 at 2.39 and 1 at 2.44 Å), 2 Ni at 2.42 and 2.43 Å and 5 Sc (2 at 2.76, 1 at 2.98 and 2 at 3.11 Å) [icosahedron]", "Ni": "6 Co (3 at 2.42 and 3 at 2.43 Å), 3 Sc at 2.76 Å and 3 Ni at 2.76 Å"}, "lowest_mixture_of_other_formulas": [{"formula": "Sc2Co3Ni", "space_group": "R-3m", "share_of_atoms": 0.667, "formation_energy_eV_per_atom": -0.341, "structure_is_from": "Alexandria"}, {"formula": "Co", "share_of_atoms": 0.25}, {"formula": "ScNi2", "space_group": "Fd-3m", "share_of_atoms": 0.083, "formation_energy_eV_per_atom": -0.488, "structure_is_from": "the Materials Project"}], "energy_above_that_mixture_meV_per_atom": 38}, "notes_on_the_results": {"notes": ["The relaxed crystal is itself among the listed phases, one from Alexandria."]}, "run_times": {"relaxation_and_ground_state": ["The learned potential PET-OMat, first guess at the structure, which DFT may not use (12 atoms): 9 s on 4 vCPUs (AMD EPYC).", "r²SCAN single point (12 atoms, 64 k-points, spin-polarised): 32 s on 4 vCPUs (AMD EPYC).", "r²SCAN relaxation, 5 runs (spin-polarised): from 17 s (12 atoms, 256 k-points, 5 steps) to 43 s (24 atoms, 120 k-points, 8 steps) on 16 vCPUs (AMD EPYC), summing to 2.6 min.", "r²SCAN single point, 6 runs (12 atoms, light settings): from 12 s (242 k-points) to 35 s (242 k-points, spin-polarised) on 4 vCPUs (AMD EPYC), summing to 2.3 min.", "r²SCAN single point, 12 runs (spin-polarised): from 15 s (24 atoms, 121 k-points, light settings) to 69 s (24 atoms, 128 k-points, light settings) on 16 vCPUs (AMD EPYC), summing to 6.8 min.", "r²SCAN single point with band energies (12 atoms, 784 k-points, bands at 154 k-points, spin-polarised): 37 s on 16 vCPUs (AMD EPYC).", "Together these used 2.9 vCPU-hours."]}}